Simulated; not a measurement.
{"material": "amorphous Al₃₄Ta₃₄Hf₃₂ oxide", "family": "amorphous high-κ oxides", "design": {"base": "Al", "second": "Ta", "second_percent": 34, "third": "Hf", "third_percent": 32, "fourth": null, "fourth_percent": 0, "nitrogen": 0}, "nominal_atomic_percent": {"Al": 11.33, "Hf": 10.67, "O": 66.67, "Ta": 11.33}, "method": "One cell of this glass, which learned potentials quenched from the melt and DFT then relaxed. One cell's values scatter about the glass's. Springs kept the hot anions from pairing. So fast a quench leaves more disorder than a real glass has, and the composition may really crystallise or unmix. VASP then calculated the cells in r²SCAN+rVV10 at one k-point, without spin. A cell counts as relaxed if no force is over 0.15 eV/Å. A learned potential proposes how the ions follow a strain or a field, and directions in which it slides are pinned. That can leave one cell's modulus a fifth too high. The moduli are Voigt's averages, an upper bound. Neighbours are counted within 1.32 times the cation's usual distance to its three nearest anions, and their means are over the cations. The mean bond length averages each kind of bond's median. The formation energy is from the elements' crystals and molecules, whose runs had their own cutoff and k-meshes, with no correction. The electrons' responses are plain r²SCAN's. The spectrum is of independent electrons on a finer mesh, with the empty bands raised by HSE06's shift. Tauc's line is fitted where α is 30,000 to 200,000 per cm, and no gap is given where it ends well below the cells' lowest transitions. The index is at 633 nm, from ε∞ in a finite field, with that spectrum's dispersion.", "check_against_measurements": {"summary": "Against measurements on dense films and bulk glasses of oxides and oxynitrides, this method's mean error, and its root-mean-square error in a change, were: density 1% low and 5% (45 cases); Young's modulus 18% low and 21% (29 cases); index 1% high and 3% (34 cases); dielectric constant κ 3% low and 37% (76 cases); Tauc gap 13% low and 23% (31 cases, and 1 with no value). Over amorphous materials of all sorts, they were 1% high and 2% for 50 bond lengths, and 1% high and 13% for 53 coordination numbers. No formation energy or thermal conductivity was compared.", "properties": {"density": {"bar": "met", "least_change_taken_as_resolved": "12%"}, "Young's modulus": {"bar": "missed, with an error in a change of 21% (23% among films), against a bar of 11% and 64% for predicting no change", "least_change_taken_as_resolved": "26%"}, "refractive index": {"bar": "missed, with an error in a change of 4.1% among films, against a bar of 3.5% and 19% for predicting no change", "least_change_taken_as_resolved": "7%"}, "dielectric constant κ": {"bar": "missed, with an error in a change of 37% (45% among films), against a bar of 15% and 90% for predicting no change", "least_change_taken_as_resolved": "57%"}, "Tauc gap": {"bar": "missed, with an error in a change of 23%, against a bar of 9% and 39% for predicting no change", "least_change_taken_as_resolved": "26%"}, "mean bond length": {"bar": "missed, with an error in a change of 2.7% among films, against a bar of 2% and 22% for predicting no change", "least_change_taken_as_resolved": "4%"}, "mean coordination number": {"bar": "missed, with an error in a change of 13% (15% among films), against a bar of 10% and 69% for predicting no change", "least_change_taken_as_resolved": "17%"}}}, "atoms_in_the_cell": {"Al": 11, "Hf": 11, "O": 66, "Ta": 11}, "density_g_per_cm3": 7.075, "youngs_modulus_gpa": 132.711, "mean_coordination": 5.576, "mean_bond_length_angstrom": 1.992, "formation_energy_ev_per_atom": -3.306, "static_dielectric_constant": 14.224, "refractive_index": 1.97, "tauc_gap_ev": 4.78, "bulk_modulus_gpa": 117.726, "shear_modulus_gpa": 50.571, "electronic_dielectric_constant": 3.761, "hse06_gap_between_levels_at_gamma_ev": 4.435, "failures": [], "structure_from_the_learned_potential": {"cubic_cell_side_angstrom": 10.771, "positions_angstrom": {"Al": [[2.929, 7.156, 8.993], [0.401, 3.315, 4.826], [1.696, 7.175, 2.354], [8.376, 7.646, 6.163], [3.89, 0.716, 8.485], [7.711, 6.303, 1.779], [10.165, 6.202, 3.739], [4.161, 0.995, 0.892], [1.621, 10.148, 8.081], [6.426, 1.237, 3.22], [10.417, 0.261, 5.504]], "Hf": [[7.895, 4.041, 4.544], [8.248, 9.115, 3.48], [6.927, 0.217, 6.616], [5.451, 5.605, 7.069], [9.486, 10.759, 8.318], [5.41, 8.053, 5.115], [2.241, 4.568, 7.831], [10.17, 5.37, 0.216], [4.897, 5.623, 3.076], [4.959, 2.709, 5.805], [0.501, 10.461, 2.707]], "O": [[9.127, 6.398, 7.274], [9.501, 8.757, 7.099], [4.164, 9.567, 4.677], [6.838, 6.77, 6.087], [7.702, 1.256, 8.395], [8.695, 3.577, 6.466], [1.283, 5.883, 1.155], [8.706, 9.722, 9.887], [0.76, 6.049, 7.438], [5.313, 1.457, 7.551], [9.859, 4.351, 9.13], [4.933, 1.625, 2.345], [4.312, 4.761, 10.411], [2.008, 5.751, 9.629], [6.326, 4.154, 5.831], [3.902, 3.896, 6.932], [4.051, 7.723, 10.215], [3.271, 1.94, 5.016], [8.806, 0.491, 6.334], [1.018, 6.65, 3.827], [7.605, 2.5, 3.485], [7.044, 9.457, 7.953], [6.72, 3.326, 0.155], [6.181, 6.501, 8.877], [8.982, 7.344, 4.479], [4.574, 6.227, 4.974], [7.194, 9.2, 5.33], [3.478, 7.119, 2.161], [0.766, 3.705, 6.573], [2.247, 0.603, 9.304], [9.771, 10.057, 4.176], [4.63, 1.529, 9.994], [10.771, 1.675, 4.565], [6.298, 8.734, 0.026], [4.656, 3.676, 3.937], [2.414, 0.741, 3.131], [0.205, 9.494, 9.033], [9.913, 4.601, 4.507], [3.467, 4.493, 2.028], [1.945, 8.298, 8.083], [1.234, 9.987, 4.858], [0.654, 0.812, 1.033], [2.26, 3.262, 9.375], [5.663, 7.907, 3.055], [8.038, 8.063, 1.76], [10.228, 7.015, 9.854], [0.395, 0.236, 7.107], [9.339, 10.212, 1.802], [3.61, 6.08, 7.8], [5.845, 6.237, 1.164], [9.483, 5.852, 2.115], [2.844, 2.312, 1.008], [3.007, 0.052, 6.974], [0.609, 3.625, 0.416], [6.016, 1.072, 5.004], [1.194, 8.817, 2.066], [4.536, 9.944, 8.96], [6.206, 3.965, 8.586], [6.997, 5.376, 3.229], [4.905, 8.032, 7.134], [6.919, 10.432, 2.647], [4.142, 9.996, 1.196], [1.666, 3.562, 3.65], [6.977, 0.778, 0.118], [8.033, 5.565, 0.138], [10.315, 1.53, 9.35]], "Ta": [[6.427, 2.091, 9.517], [9.898, 4.657, 7.339], [3.163, 2.693, 3.046], [1.039, 1.828, 10.356], [10.707, 7.704, 8.219], [2.856, 0.025, 5.003], [6.197, 5.075, 10.267], [4.762, 8.261, 1.245], [5.673, 8.534, 8.817], [2.498, 4.492, 0.317], [7.845, 9.924, 0.677]]}}, "structure_relaxed_by_dft": {"cubic_cell_side_angstrom": 10.759, "positions_angstrom": {"Al": [[2.931, 7.149, 8.982], [0.401, 3.3, 4.82], [1.694, 7.172, 2.35], [8.361, 7.648, 6.167], [3.879, 0.724, 8.477], [7.702, 6.291, 1.783], [10.157, 6.194, 3.747], [4.165, 1.003, 0.884], [1.617, 10.134, 8.077], [6.415, 1.235, 3.215], [10.404, 0.248, 5.503]], "Hf": [[7.888, 4.037, 4.533], [8.229, 9.089, 3.479], [6.916, 0.206, 6.601], [5.448, 5.577, 7.062], [9.466, 10.75, 8.304], [5.396, 8.039, 5.121], [2.246, 4.564, 7.818], [10.158, 5.365, 0.221], [4.887, 5.619, 3.083], [4.951, 2.703, 5.793], [0.489, 10.456, 2.711]], "O": [[9.111, 6.401, 7.284], [9.504, 8.756, 7.077], [4.165, 9.56, 4.668], [6.828, 6.764, 6.099], [7.684, 1.239, 8.37], [8.686, 3.57, 6.462], [1.288, 5.883, 1.148], [8.689, 9.718, 9.876], [0.762, 6.039, 7.42], [5.308, 1.46, 7.541], [9.855, 4.346, 9.127], [4.932, 1.637, 2.337], [4.303, 4.759, 10.395], [2.011, 5.745, 9.609], [6.329, 4.136, 5.815], [3.898, 3.886, 6.922], [4.047, 7.723, 10.204], [3.264, 1.94, 5.003], [8.794, 0.491, 6.319], [1.023, 6.647, 3.827], [7.606, 2.493, 3.472], [7.076, 9.423, 7.931], [6.725, 3.328, 0.131], [6.176, 6.504, 8.862], [8.968, 7.327, 4.483], [4.575, 6.208, 4.99], [7.186, 9.18, 5.331], [3.475, 7.117, 2.174], [0.779, 3.694, 6.558], [2.242, 0.592, 9.309], [9.748, 10.038, 4.177], [4.609, 1.553, 9.978], [0.017, 1.653, 4.553], [6.303, 8.716, 0.03], [4.651, 3.68, 3.938], [2.415, 0.728, 3.121], [0.205, 9.482, 9.03], [9.909, 4.594, 4.518], [3.47, 4.488, 2.024], [1.943, 8.29, 8.077], [1.22, 9.962, 4.863], [0.628, 0.828, 1.046], [2.248, 3.255, 9.357], [5.663, 7.886, 3.071], [8.034, 8.045, 1.758], [10.224, 7.011, 9.855], [0.394, 0.228, 7.1], [9.33, 10.189, 1.808], [3.622, 6.075, 7.797], [5.834, 6.239, 1.163], [9.472, 5.838, 2.128], [2.837, 2.312, 1.003], [3.003, 0.06, 6.973], [0.604, 3.623, 0.414], [6.01, 1.068, 4.991], [1.187, 8.811, 2.056], [4.579, 9.969, 8.967], [6.191, 3.972, 8.56], [6.983, 5.372, 3.227], [4.881, 8.067, 7.129], [6.903, 10.416, 2.64], [4.148, 9.995, 1.184], [1.649, 3.558, 3.631], [6.942, 0.771, 0.103], [8.026, 5.565, 0.143], [10.295, 1.534, 9.332]], "Ta": [[6.406, 2.087, 9.483], [9.893, 4.654, 7.331], [3.159, 2.697, 3.041], [1.031, 1.826, 10.345], [10.694, 7.696, 8.211], [2.843, 0.022, 4.984], [6.195, 5.076, 10.254], [4.764, 8.25, 1.244], [5.685, 8.532, 8.801], [2.493, 4.49, 0.315], [7.832, 9.916, 0.682]]}}, "run_times": ["melt and quench on the learned potential PET-MAD-S 1.6 (with VASP's single points, to correct its pressure), 6 runs (96 to 99 atoms): 3,864 to 7,675 s each on 4 vCPUs (AMD EPYC, Intel Xeon).", "r²SCAN+rVV10 relaxation in VASP, 6 runs (96 to 99 atoms): 303 to 774 s each on 16 vCPUs (AMD EPYC, Intel Xeon).", "r²SCAN response to a field in VASP, 4 runs (96 to 99 atoms): 1,007 to 1,862 s each on 16 vCPUs (AMD EPYC, Intel Xeon).", "r²SCAN+rVV10 force constants in VASP, 4 runs (96 to 99 atoms): 575 to 739 s each on 16 vCPUs (AMD EPYC, Intel Xeon).", "r²SCAN+rVV10 elastic constants in VASP, 6 runs (96 to 99 atoms): 610 to 1,495 s each on 16 vCPUs (AMD EPYC, Intel Xeon).", "HSE06 levels in VASP, 4 runs (96 to 99 atoms): 121 to 623 s each on 16 vCPUs (AMD EPYC, Intel Xeon).", "r²SCAN optical spectrum in VASP, 4 runs (96 to 99 atoms): 718 to 1,012 s each on 16 vCPUs (AMD EPYC)."]}